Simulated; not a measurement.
{"formula": "GdFe2Ge2", "space_group": "I4/mmm", "property": "magnetic moments under pressure", "method": {"name": "r²SCAN, from cells of slightly less and more volume with the shape and atoms relaxed, at 0 K", "program": "dft", "known_error": "In our tests of r²SCAN on three strongly magnetic metals, the net moment's fall with pressure was within 12% of the measured one in two of them, but three times too small in YFe₂, and in 29 crystals whose d ln m/d ln V was 1 or more, another meta-GGA found no magnetic order in half, and typically differed by a factor of two in the rest."}, "notes": ["The remaining notes are on the crystal's structure and ground state.", "r²SCAN can give a metal moments that are too large, or that the real one lacks, and can choose the wrong order."], "caution": "The crystal's structure or ground state is in some doubt; see the notes after the results.", "values": {"log_moment_slope_with_log_volume": 0.27, "hydrostatic_bulk_modulus_GPa": 112}, "structure": {"cell": {"a": 3.932, "c": 10.925}, "sites": [["Gd", "2a", 0, 0, 0], ["Fe", "4d", 0, 0.5, 0.25], ["Ge", "4e", 0, 0, 0.3844]], "relaxed_in": "r²SCAN", "starting_structure": "a calculated one from the Materials Project"}, "ground_state": {"method": "r²SCAN", "program": "dft", "energy_above_hull_meV_per_atom": 0, "magnetic_order": "ferromagnetic", "kind_of_order_is_decided_in_this_method": false}, "notes_on_the_results": {"notes": ["With 2% less and more volume (steps of 0.02 in ln V), and the shape and atoms relaxed, in the same magnetic order, the pressure changes by +2.35 and −2.13 GPa, which is a bulk modulus of 112 GPa. Each 1% of volume changes a by 0.33% and c by 0.35%.", "The integral of the spin density's size, which is 2.66 μB per atom, changes by −0.54% when squeezed and by +0.55% when stretched, so d ln m/d ln V is 0.27. The net moment changes by −0.045 and +0.049 μB per formula unit.", "The remaining notes are on the crystal's structure and ground state.", "The magnetic order is undecided, since the lowest states are too close to rank with confidence."]}, "run_times": {"this_property": ["r²SCAN relaxation in a fixed cell, 5 runs (5 atoms, 972 k-points, spin-polarised): from 9 s (1 step) to 15 s (3 steps) on 16 vCPUs, summing to 61 s."]}}